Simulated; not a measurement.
{"formula": "Y4Sb2PTe", "space_group": "P2/m", "property": "relaxed structure and formation energy", "method": {"name": "r²SCAN+rVV10", "program": "dft"}, "notes": ["A learned potential took the relaxation's first steps, and DFT finished it. No distortion of lower symmetry was looked for, except any that an order of spins or orbitals brings, so the crystal may be unstable against one.", "The values with spin–orbit coupling rest on a further run, with no atom moved. All the others leave it out.", "The hull is built from a list of measured and predicted phases of these elements, in the same method. Most of those were relaxed by a learned potential and then loosely by DFT, which in a few left the potential's cell as it was.", "In our tests the cohesive energies of 22 transition metals missed by 0.4 eV per atom on average, and a compound carries its elements' errors in proportion.", "The states at the Fermi level are averaged over about 0.1 eV.", "A label such as Y1 counts that element's sites, in the structure's order.", "Our list of phases has no other structure of this formula, so none was compared."], "structure": {"cell": {"a": 7.388, "b": 4.261, "c": 7.431, "beta": 109.36}, "sites": [["Y", "2m", 0.2639, 0, 0.769], ["Y", "2n", 0.2542, 0.5, 0.2341], ["Sb", "1a", 0, 0, 0], ["Sb", "1f", 0, 0.5, 0.5], ["P", "1e", 0.5, 0.5, 0], ["Te", "1g", 0.5, 0, 0.5]], "relaxed_in": "r²SCAN+rVV10", "before_relaxation": {"source": "a calculated one from the Alexandria database", "space_group": "P2/m", "cell": {"a": 7.424, "b": 4.276, "c": 7.461, "beta": 109.19}, "sites": [["Y", "2m", 0.2655, 0, 0.7703], ["Y", "2n", 0.2549, 0.5, 0.2342], ["Sb", "1a", 0, 0, 0], ["Sb", "1f", 0, 0.5, 0.5], ["P", "1e", 0.5, 0.5, 0], ["Te", "1g", 0.5, 0, 0.5]]}}, "values": {"formation_energy_eV_per_atom": -1.565, "energy_above_hull_meV_per_atom": 63, "cohesive_energy_eV_per_atom": 5.19, "band_gap_eV": 0.0, "states_at_fermi_level_per_eV_per_atom": 0.24, "unenhanced_sommerfeld_coefficient_mJ_per_K2_per_mol_of_atoms": 0.55, "density_g_per_cm3": 5.7, "volume_Å3_per_atom": 27.59, "magnetic_order": "none", "formation_energy_with_spin_orbit_eV_per_atom": -1.564, "band_gap_with_spin_orbit_eV": 0.0, "states_at_fermi_level_with_spin_orbit_per_eV_per_atom": 0.24, "dimensions_of_bonding": 3, "is_polar": false, "nearest_neighbours_Å": {"Y–P": 2.9, "Y–Sb": 2.99, "Y–Te": 3.06}, "neighbours": {"Y1": "2 P at 2.92 Å, 3 Sb (1 at 2.99 and 2 at 3.12 Å) and 1 Te at 3.06 Å", "Y2": "1 P at 2.90 Å, 3 Sb (2 at 2.99 and 1 at 3.15 Å) and 2 Te at 3.06 Å", "Sb1": "6 Y at 2.99 Å [octahedron, angles 86 to 94°]", "Sb2": "6 Y (4 at 3.12 and 2 at 3.15 Å) [octahedron, angles 86 to 94°]", "P": "6 Y (2 at 2.90 and 4 at 2.92 Å) [PY₆ octahedron, angles 86 to 94°]", "Te": "6 Y at 3.06 Å [TeY₆ octahedron, angles 86 to 94°]"}, "lowest_mixture_of_other_formulas": [{"formula": "Y6Sb5Te", "space_group": "C2/m", "share_of_atoms": 0.6, "formation_energy_eV_per_atom": -1.47, "structure_is_from": "Alexandria"}, {"formula": "Y3P2Te", "space_group": "P6_3/mmc", "share_of_atoms": 0.3, "formation_energy_eV_per_atom": -1.874, "structure_is_by_analogy": true}, {"formula": "Y2PTe", "space_group": "P6_3/mmc", "share_of_atoms": 0.1, "formation_energy_eV_per_atom": -1.838, "structure_is_by_analogy": true}], "energy_above_that_mixture_meV_per_atom": 63}, "notes_on_the_results": {"notes": ["Through its 2 P and 1 Te, Y1 shares edges with 3 Y, and corners with 9 Y (Y–P/Te–Y 89 to 180°). Through its 1 P and 2 Te, Y2 shares edges with 3 Y, and corners with 9 Y (Y–P/Te–Y 88 to 180°). That count leaves out Sb.", "The formation energy is relative to hcp Y (ferromagnetic in r²SCAN+rVV10, unlike the real metal; the moments lower that metal by about 40 meV per Y atom), rhombohedral Sb, black P (measured enthalpies usually start from red P or else from white P, which lies higher) and trigonal Te.", "No lower state came from starting with parallel spins."], "on_the_method": {"known_error": "On compounds with a large volume per atom in our tests, it missed measured formation enthalpies by 0.06 eV per atom and volumes by 1.7% on average. Its competing phases and elements may have used any of our builds. Put on one zero, their energies agreed within 0.13 meV per atom in nine of ten, but about one magnetic run in fifty ended in another state."}}, "run_times": {"relaxation_and_ground_state": ["The learned potential PET-MAD, first guess at the structure, which DFT may not use (8 atoms): 11 s on 4 vCPUs (Intel Xeon).", "r²SCAN+rVV10 single point, 2 runs (8 atoms): 10 s (48 k-points, spin-polarised) and 12 s (128 k-points, light settings) on 4 vCPUs (AMD EPYC).", "r²SCAN+rVV10 single point, 3 runs (8 atoms): from 7 s to 9 s (both of those: 128 k-points, spin-polarised, light settings) on 16 vCPUs (AMD EPYC), summing to 25 s.", "r²SCAN+rVV10 relaxation (8 atoms, 168 k-points, 5 steps): 11 s on 16 vCPUs (AMD EPYC).", "r²SCAN+rVV10 single point with band energies (8 atoms, 224 k-points, bands at 311 k-points): 13 s on 16 vCPUs (AMD EPYC).", "r²SCAN+rVV10 single point with density of states (8 atoms, 80 k-points, 640-point k-mesh for the density of states): 10 s on 16 vCPUs (AMD EPYC).", "r²SCAN+rVV10+SOC single point with density of states (8 atoms, 80 k-points, 640-point k-mesh for the density of states): 26 s on 16 vCPUs (AMD EPYC).", "Together these used 25 vCPU-minutes."]}}